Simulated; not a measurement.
{"formula": "BaSrPt2Sn4", "space_group": "Amm2", "property": "optical response and colour of a metal", "method": {"name": "r²SCAN", "program": "dft", "known_error": "In our tests on 21 metals, its reflectance near 633 nm missed the measured one by 4 percentage points in the median, but by 19 to 28 in copper, TiN and AuAl₂, and in an earlier test by 38 in VN."}, "notes": ["The spectrum is that of independent particles, without local fields or spin–orbit coupling. The free electrons' damping isn't calculated, but taken as 0.1 eV. The transitions between bands are smeared by 0.1 eV, and their lifetimes, which would smooth peaks and dips, are left out.", "A reflectance is a flat surface's at normal incidence, and the colour is that of its mirror reflection in daylight. They and ε are means over polarisations. The film is free-standing and has that mean ε, and the sunlight is AM1.5G. The sphere is far smaller than the wavelength, and a value for a range is a mean over photon energy.", "The lowest plasmon is taken as the first energy at which ε₁ rises through zero with an ε₂ under 2, or under 5 if that zero is sharp. The strongest peak of energy loss can lie far higher. Over 8 eV ε₁ often grazes zero, so the plasmon can be many eV wide, and another zero could have counted. Its energy hasn't been tested against measurement."], "structure": {"cell": {"a": 7.692, "b": 4.417, "c": 12.481}, "sites": [["Ba", "2a", 0, 0, 0], ["Sr", "2b", 0.5, 0, 0.1162], ["Pt", "2a", 0, 0, 0.2706], ["Pt", "2b", 0.5, 0, 0.8447], ["Sn", "4c", 0.2024, 0, 0.7164], ["Sn", "4c", 0.3013, 0, 0.3964]], "relaxed_in": "r²SCAN", "starting_structure": "a calculated one from the Open Quantum Materials Database"}, "values": {"unscreened_plasma_energy_of_free_electrons_eV": 4.23, "least_unscreened_plasma_energy_over_polarisations_eV": 3.53, "polarisation_of_plasmon_and_onset": "along a", "lowest_plasmon_eV": 12.09, "interband_onset_eV": null, "reflectance_percent": {"450 nm": 44, "550 nm": 43, "633 nm": 44, "650 nm": 44}, "permittivity_at_633_nm": {"ε1": 3.1, "ε2": 13}, "interband_ε2": {"0.5 eV": 29, "0.75 eV": 29, "1 eV": 21, "1.25 eV": 13, "1.5 eV": 12, "2 eV": 13, "3 eV": 13, "5 eV": 6.5}, "colour_CIELAB": {"L*": 72, "a*": 0, "b*": -1, "C*": 1}, "sunlight_absorbed_by_an_opaque_piece_percent": 49, "daylight_through_a_10_nm_film_percent": 33, "width_of_hyperbolic_range_eV": 0.0, "absorption_of_a_small_sphere_in_water_um2_per_um3": {"400 to 700 nm": 16, "700 to 1350 nm": 8.9}, "mean_interband_ε2_from_800_to_2500_nm": 20}, "ground_state": {"method": "r²SCAN", "program": "dft", "energy_above_hull_meV_per_atom": 20, "magnetic_order": "none"}, "notes_on_the_results": {"notes": ["The free electrons' plasma energy is 4.23 eV (4.8 along a, 4.3 along b and 3.5 along c). The plasmon is given for light polarised along a, where the crystal conducts best. That polarisation's ε₁ first rises through zero at 1.51 eV, but with an ε₂ of 10 that is too damped to count as a plasmon. The lowest zero that is sharp, or has little loss, is the plasmon at 12.09 eV.", "For light polarised along a, the ε₂ of the transitions between bands is already over 1 at 0.3 eV, the lowest energy that is looked at, so no onset is given. A clear window, in which it stays under 1 just above the plasmon, is looked for only where the plasmon lies under 5 eV.", "The absorption of a small sphere of it in water has no strong, clear peak between 0.5 and 5 eV, but rises to 75 μm² per μm³ by 5 eV. The sphere's plasmon needs ε₁ near −3.5 and a small ε₂.", "From 3.81 eV to 5.49 eV, ε₁ is negative for one polarisation and positive for another, and that is the widest of several such stretches. But to count as hyperbolic it has to be larger in size than ε₂ in both, and no such range is 0.05 eV wide. Within that stretch it comes nearest at 4.76 eV, where ε is −3.4 + 5.5i along a, −3.1 + 7.1i along b and 1.9 + 6.2i along c."]}, "run_times": {"this_property": ["r²SCAN single point with independent-particle optics (8 atoms, 300 k-points, 136 bands, k·p interpolation between the k-points): 2.4 min on 4 vCPUs (AMD EPYC)."]}}